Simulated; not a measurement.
{"formula": "AgAlGe2O6", "space_group": "C2/c", "property": "refractive index and optical absorption", "method": {"name": "r²SCAN by independent particles, moved to HSE06's gap, without excitons, local fields, phonons or spin–orbit coupling", "program": "dft", "known_error": "In our tests on 54 crystals with direct gaps over 1.2 eV, it missed the refractive index measured below the gap by 3% on average, while Abbe numbers were about a quarter too high, and absorption near the edge was often only half the measured."}, "notes": ["The onsets share the error of HSE06's gap. In our tests on 80 compounds of Cu or Ag, HSE06 missed the measured gap by 0.35 eV on average, and was usually too narrow.", "The remaining notes are on the crystal's structure and ground state.", "r²SCAN puts Cu's and Ag's filled d levels too high, so such a compound's gap is typically 0.8 to 1.5 eV too narrow, and can close."], "values": {"refractive_index_at_long_wavelengths": 1.71, "electronic_permittivity": 2.93, "refractive_index_at_589_nm": 1.74, "refractive_index_at_589_nm_by_polarisation": {"along a": 1.72, "along b": 1.74, "perpendicular to the ab plane": 1.74}, "birefringence_at_long_wavelengths": 0.025, "birefringence_at_589_nm": 0.024, "abbe_number": 43, "onset_of_direct_absorption_at_1_per_μm_eV": 4.47, "onset_above_band_gap_eV": 1.23, "onset_of_direct_absorption_at_10_per_μm_eV": 6.03, "direct_absorption_at_589_nm_per_μm": 0, "efficiency_of_an_ideal_solar_cell_0.5_μm_thick_by_direct_absorption_percent": 0.2}, "structure": {"cell": {"a": 9.997, "b": 10.932, "c": 5.432, "beta": 112.04}, "sites": [["Ag", "4e", 0, 0.0978, 0.25], ["Al", "4e", 0, 0.7855, 0.25], ["Ge", "8f", 0.1907, 0.417, 0.1875], ["O", "8f", 0.0928, 0.2894, 0.045], ["O", "8f", 0.1233, 0.1125, 0.6932], ["O", "8f", 0.1537, 0.4577, 0.4688]], "relaxed_in": "r²SCAN", "starting_structure": "a calculated one from the Alexandria database"}, "ground_state": {"method": "r²SCAN", "program": "dft", "energy_above_hull_meV_per_atom": 75, "magnetic_order": "none"}, "notes_on_the_results": {"notes": ["Every transition is moved up by 1.28 eV, which makes the least direct gap 3.48 eV, as in HSE06. The band gap in HSE06 is 3.24 eV, and without phonons nothing is absorbed between the two.", "The transition across r²SCAN's least direct gap, at Γ, is forbidden or nearly so: its Kane energy 2|p|²/m is under 0.01 eV. The first transition at that point whose mean Kane energy is 1 eV or more lies 1.75 eV higher.", "Direct absorption that is under 1 per μm, but can still matter in a thick piece, begins at the least direct gap of 3.48 eV.", "Some polarisation reaches 1 per μm at 4.02 eV, and at 4.84 eV all of them do, a spread of 0.81 eV. The first polarisation lies along b and the last at 53° from c, 90° apart."]}, "run_times": {"this_property": ["HSE06 single point with band energies (20 atoms, 36 k-points, bands at 4 k-points): 32 s on 16 vCPUs (AMD EPYC).", "r²SCAN single point with independent-particle optics, 2 runs (20 atoms, 75 k-points): 28 s (1 k-point for the optics, 29 empty bands) and 11 min (60 empty bands) on 4 vCPUs (AMD EPYC).", "Together these used 53 vCPU-minutes."]}}